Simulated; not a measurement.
{"formula": "SrB4O7", "space_group": "Pmn2_1", "property": "relaxed structure and ground state", "method": {"name": "PBE", "program": "dft", "in_general": "The crystal is relaxed with density functional theory in a plane-wave PAW code, using PBE, a GGA functional, with spin. DFT starts from a learned potential's guess (PET-MAD or PET-OMat) where that lies near the starting structure, and from the starting structure too where the guess goes far. A few collinear magnetic orders are tried wherever a moment survives, and the relaxation keeps the starting symmetry unless such an order lowers it. All this is at 0 K, for perfectly ordered crystals, without zero-point energy, spin–orbit coupling, a Hubbard U or long-range dispersion forces."}, "structure": {"cell": {"a": 10.826, "b": 4.469, "c": 4.278}, "sites": [["Sr", "2a", 0, 0.2112, 0], ["B", "4b", 0.1217, 0.6742, 0.4765], ["B", "4b", 0.2489, 0.8223, 1.0028], ["O", "2a", 0, 0.7691, 0.5827], ["O", "4b", 0.1356, 0.7292, 0.142], ["O", "4b", 0.142, 0.3577, 0.5467], ["O", "4b", 0.2212, 0.8693, 0.6461]], "relaxed_in": "PBE", "starting_structure": "a measured one from the Crystallography Open Database", "before_relaxation": {"space_group": "Pmn2_1", "cell": {"a": 10.724, "b": 4.447, "c": 4.239}, "sites": [["Sr", "2a", 0, 0.212, 0], ["B", "4b", 0.122, 0.674, 0.469], ["B", "4b", 0.249, 0.821, 0.995], ["O", "2a", 0, 0.774, 0.576], ["O", "4b", 0.135, 0.726, 0.132], ["O", "4b", 0.141, 0.357, 0.541], ["O", "4b", 0.223, 0.868, 0.636]]}}, "values": {"volume_Å3_per_atom": 8.62, "density_g_per_cm3": 3.9, "formation_energy_eV_per_atom": -2.595, "band_gap_eV": 7.16, "least_direct_gap_eV": 7.52, "magnetic_order": "none"}, "measured": ["Measured at an unlisted temperature: a = 10.724 Å, b = 4.447 Å and c = 4.239 Å (Gaodeng Xuexiao Huaxue Xuebao 22, 154, 2001; COD 1532016). The relaxed volume is 2.4% larger. In the measured cell, the relaxed fractional coordinates put every atom within 0.04 Å of its measured place."], "notes_on_the_results": {"notes": ["Relaxed SrB₄O₇: space group Pmn2_1, 24 atoms in the primitive cell, 8.62 Å³ per atom, 3.90 g/cm³", "Neighbours: Sr has 15 O at 2.56 to 3.22 Å [1 more O at 3.53 Å]. B1 and B2 have 4 O at 1.43 to 1.57 Å. O1 has 2 B at 1.46 Å (130° apart) and 1 Sr at 2.66 Å. O2 has 2 B at 1.43 and 1.46 Å (123° apart) and 2 Sr at 2.68 and 2.81 Å. O3 has 2 B at 1.44 and 1.46 Å (129° apart) and 2 Sr at 2.56 and 2.87 Å. O4 has 3 B (1 at 1.54, 1 at 1.56 and 1 at 1.57 Å) and 1 Sr at 3.10 Å. The shortest Sr–B distance is 3.19 Å.", "Formation energy: −2.595 eV per atom, from fcc Sr (space group Fm-3m), α-rhombohedral B (space group R-3m) and O₂ molecules.", "Magnetism: no moments survive from a start with parallel spins.", "Band gap (PBE): 7.16 eV, indirect, from a point near k = (0, 0.5, 0.42) to Γ. The least direct gap is 7.52 eV, at Γ. Here k is in the reciprocal axes of the conventional cell."]}, "run_times": {"this_calculation": ["PBE single point, 2 runs (24 atoms): 15 s (60 k-points, spin-polarised) and 16 s (196 k-points) on 4 vCPUs (AMD EPYC).", "PBE relaxation (24 atoms, 60 k-points, 7 steps): 16 s on 4 vCPUs (AMD EPYC).", "PBE single point with band energies (24 atoms, 48 k-points, bands at 87 k-points): 9 s on 16 vCPUs (AMD EPYC).", "PBE single point with band energies (24 atoms, 48 k-points, bands at 16 k-points): 9 s on 4 vCPUs (AMD EPYC).", "Together these used 6.1 vCPU-minutes."]}}